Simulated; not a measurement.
{"formula": "Ba2ZrSnO6", "space_group": "Fm-3m", "property": "relaxed structure and formation energy", "method": {"name": "r²SCAN", "program": "dft", "known_error": "On oxides and halides in our tests, it missed measured formation enthalpies by 0.07 eV per atom and volumes by 1% on average. Its competing phases and elements may have used any of our builds. Put on one zero, their energies agreed within 0.13 meV per atom in nine of ten, but about one magnetic run in fifty ended in another state."}, "notes": ["A learned potential took the relaxation's first steps, and DFT finished it. No distortion of lower symmetry was looked for, except any that an order of spins or orbitals brings, so the crystal may be unstable against one.", "The values with spin–orbit coupling rest on a further run, with no atom moved. All the others leave it out.", "The hull is built from a list of measured and predicted phases of these elements, in the same method. Most of those were relaxed by a learned potential and then loosely by DFT, which in a few left the potential's cell as it was.", "In our tests the cohesive energies of 22 transition metals missed by 0.4 eV per atom on average, and a compound carries its elements' errors in proportion.", "Our list of phases has no other structure of this formula, so none was compared.", "The relaxed crystal is itself among the listed phases, one from the Materials Project.", "The gap in r²SCAN is typically 20 to 30% too narrow, by our tests."], "structure": {"cell": {"a": 8.332}, "sites": [["Ba", "8c", 0.25, 0.25, 0.25], ["Zr", "4a", 0, 0, 0], ["Sn", "4b", 0.5, 0.5, 0.5], ["O", "24e", 0.2514, 0, 0]], "relaxed_in": "r²SCAN", "before_relaxation": {"source": "a calculated one from the Materials Project", "space_group": "Fm-3m", "cell": {"a": 8.436}, "sites": [["Ba", "8c", 0.25, 0.25, 0.25], ["Zr", "4a", 0, 0, 0], ["Sn", "4b", 0.5, 0.5, 0.5], ["O", "24e", 0.2513, 0, 0]]}}, "values": {"formation_energy_eV_per_atom": -3.055, "energy_above_hull_meV_per_atom": 0, "cohesive_energy_eV_per_atom": 6.06, "band_gap_eV": 4.79, "gap_is_direct": false, "least_direct_gap_eV": 4.83, "density_g_per_cm3": 6.67, "volume_Å3_per_atom": 14.46, "magnetic_order": "none", "formation_energy_with_spin_orbit_eV_per_atom": -3.052, "band_gap_with_spin_orbit_eV": 4.79, "least_direct_gap_with_spin_orbit_eV": 4.84, "dimensions_of_bonding": 3, "is_polar": false, "nearest_neighbours_Å": {"Sn–O": 2.07, "Zr–O": 2.09, "Ba–O": 2.95}, "neighbours": {"Ba": "12 O at 2.95 Å [BaO₁₂ cuboctahedron]", "Zr": "6 O at 2.09 Å [ZrO₆ octahedron]", "Sn": "6 O at 2.07 Å [SnO₆ octahedron]", "O": "1 Sn at 2.07 Å, 1 Zr at 2.09 Å (Sn–O–Zr 180°) and 4 Ba at 2.95 Å"}, "shortest_distances_of_other_pairs_Å": {"Ba–Zr": 3.61, "Ba–Sn": 3.61}, "lowest_mixture_of_other_formulas": [{"formula": "Ba3ZrSn2O9", "space_group": "P-3m1", "share_of_atoms": 0.75, "formation_energy_eV_per_atom": -2.859, "structure_is_from": "Alexandria"}, {"formula": "BaZrO3", "space_group": "Pm-3m", "share_of_atoms": 0.25, "formation_energy_eV_per_atom": -3.596, "structure_is_from": "the Materials Project"}], "energy_above_that_mixture_meV_per_atom": -11}, "measured": ["Measured on BaZr0.5Sn0.5O3 (alloy, Pm-3m): band gap 4.2 eV (UV-vis diffuse reflectance at room temperature)."], "notes_on_the_results": {"notes": ["Through its 12 O, Ba shares faces with 6 Ba, 4 Zr and 4 Sn, and corners with 12 Ba. Through its 6 O, Zr shares faces with 8 Ba, and corners with 6 Sn. Through its 6 O, Sn shares faces with 8 Ba, and corners with 6 Zr.", "The formation energy is relative to bcc Ba, ω-Zr (lower in r²SCAN than its usual form), grey Sn and O₂ molecules.", "No moments survive from a start with parallel spins.", "The band gap is indirect, from Γ to X. The least direct gap lies at X."]}, "run_times": {"relaxation_and_ground_state": ["The learned potential PET-MAD, first guess at the structure, which DFT may not use (10 atoms): 12 s on 4 vCPUs (AMD EPYC).", "r²SCAN single point, 3 runs (10 atoms): from 6 s (4×4×4 k-mesh, spin-polarised) to 8 s (7×7×7 k-mesh) on 4 vCPUs (AMD EPYC), summing to 20 s.", "r²SCAN relaxation (10 atoms, 4×4×4 k-mesh, 4 steps): 7 s on 4 vCPUs (AMD EPYC).", "r²SCAN single point with band energies, 2 runs (10 atoms, 4×4×4 k-mesh): 5 s (bands at 12 k-points) and 7 s (bands at 33 k-points) on 4 vCPUs (AMD EPYC).", "r²SCAN+SOC single point with band energies (10 atoms, 4×4×4 k-mesh, bands at 7 k-points): 10 s on 4 vCPUs (AMD EPYC).", "Together these used 4.1 vCPU-minutes."]}}